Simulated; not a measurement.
{"formula": "BaBe2N2", "space_group": "I4/mcm", "property": "effective masses", "method": {"name": "r²SCAN without spin–orbit coupling or phonons, as the bare bands' conductivity masses, averaged over each edge's carriers at 300 K", "program": "The DFT code and BoltzTraP2 26.3.1", "known_error": "In our tests against HSE06 with spin–orbit coupling, r²SCAN's mean masses were 8% off for the electrons of 12 semiconductors and 13% off for the holes of nine, which were mostly too light."}, "notes": ["A carrier's mass is the harmonic mean over directions.", "The distance to the next band is the least at one k-point, among the states within 0.1 eV of the edge.", "Coordinates of k are in the reciprocal axes of the conventional cell.", "The remaining notes are on the crystal's structure and ground state.", "The gap in r²SCAN is typically 20 to 30% too narrow, by our tests."], "values": {"electron_mass_mₑ": 0.48, "electron_masses_by_direction_mₑ": {"in the ab plane": 0.56, "along c": 0.37}, "electron_density_of_states_mass_mₑ": 0.78, "effective_density_of_conduction_states_at_300_K_per_cm3": 1.7e+19, "conduction_bottom_at": "near k = (0, 0, 0.59)", "distance_to_the_next_conduction_band_eV": 0.98, "hole_mass_mₑ": 2.2, "hole_masses_by_direction_mₑ": {"in the ab plane": 1.5, "along c": 37}, "hole_density_of_states_mass_mₑ": 8.4, "effective_density_of_valence_states_at_300_K_per_cm3": 6.1e+20, "valence_top_at": "near k = (0.08, 0.08, 0.94)", "distance_to_the_next_valence_band_eV": 0.04}, "structure": {"cell": {"a": 5.645, "c": 8.434}, "sites": [["Ba", "4a", 0, 0, 0.25], ["Be", "8h", 0.1283, 0.6283, 0], ["N", "8h", 0.3337, 0.8337, 0]], "relaxed_in": "r²SCAN", "starting_structure": "a calculated one from the Materials Project"}, "ground_state": {"method": "r²SCAN", "program": "dft", "energy_above_hull_meV_per_atom": 0, "magnetic_order": "none"}, "run_times": {"this_property": ["r²SCAN single point with band energies, 3 runs (10 atoms, 75 k-points): from 5 s (bands at 50 k-points) to 9 s (bands at 114 k-points) on 4 vCPUs (AMD EPYC), summing to 19 s.", "r²SCAN single point with band energies, 4 runs (10 atoms, 75 k-points): from 6 s (bands at 250 k-points) to 7 s (bands at 320 k-points) on 16 vCPUs (AMD EPYC), summing to 26 s.", "BoltzTraP2, band interpolation and Boltzmann transport (10 atoms, 6 bands, 626 irreducible k-points): 22 s on 4 vCPUs (Intel Xeon).", "Together these used 9.7 vCPU-minutes."]}}